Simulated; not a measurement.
{"formula": "MgSnO3", "space_group": "R-3", "property": "band gap", "method": {"name": "HSE06, without phonons or spin–orbit coupling, but for the values that name the coupling", "program": "dft"}, "notes": ["HSE06's band edges were sought on its k-mesh, at points where the ground state's bands lie at or near their edges, and where its own levels pointed to a narrower gap. So a place that symmetry doesn't fix is usually taken from those bands, and is only rough.", "The change that spin–orbit coupling makes to the gap is from HSE06 made self-consistent with it.", "Coordinates of k are in the reciprocal axes of the conventional cell."], "values": {"band_gap_eV": 4.51, "gap_type": "indirect", "valence_top_at": "near k = (0.37, −0.16, 0.19)", "conduction_bottom_at": "Γ", "least_direct_gap_eV": 4.73, "least_direct_gap_at": "Γ", "band_gap_with_spin_orbit_eV": 4.51, "least_direct_gap_with_spin_orbit_eV": 4.72}, "measured": ["Measured on MgSnO3 (phase not stated): optical gap 3.38 eV (film, direct allowed, spray-deposited from 1:1 Mg:Sn solution, annealed at 500 C, Tauc plot)."], "structure": {"cell": {"a": 5.265, "c": 14.102}, "sites": [["Mg", "6c", 0, 0, 0.1435], ["Sn", "6c", 0, 0, 0.3523], ["O", "18f", 0.0056, 0.3031, 0.2512]], "relaxed_in": "r²SCAN", "starting_structure": "a calculated one from the Materials Project"}, "ground_state": {"method": "r²SCAN", "program": "dft", "energy_above_hull_meV_per_atom": 9, "band_gap_eV": 3.53, "band_gap_with_spin_orbit_eV": 3.54, "magnetic_order": "none"}, "notes_on_the_results": {"on_the_method": {"known_error": "In our tests on crystals other than halides to which it gave 4 to 6 eV, HSE06 missed 14 measured band gaps by 0.4 eV on average, nearly always too narrow, and 28 edges of absorption by as much, either way."}}, "run_times": {"this_property": ["HSE06 single point with band energies, 2 runs (10 atoms): 12 s (4×4×4 k-mesh, bands at 2 k-points) and 14 s (50 k-points, bands at 1 k-point) on 16 vCPUs.", "HSE06+SOC single point with band energies (10 atoms, 50 k-points, bands at 1 k-point): 49 s on 16 vCPUs (AMD EPYC).", "Together these used 20 vCPU-minutes."]}}